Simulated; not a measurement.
{"formula": "Ni2HfSb", "space_group": "P6_3/mmc", "property": "vacancy", "of": {"defect": "Sb vacancy", "ends_as": "Ni on Sb's site, 4.1 Å from a vacancy of Ni", "charge": 0}, "method": {"name": "r²SCAN supercell, relaxed in a fixed cell", "program": "dft", "known_error": "In 25 pure metals the vacancy's energy was 0.3 eV from the measured one on average and up to 1.1 eV off; no alloy or metallic compound was checked, and of magnetic compounds only two oxides, whose O vacancies were 0.3 and 0.9 eV too high."}, "notes": ["It is in a supercell of 64 atoms that repeats every 11.0 Å.", "In the compound the chemical potential of Sb is at most its element's, and wherever it is lower, the vacancy costs less by as much.", "The values leave out spin–orbit coupling."], "caution": "Some of these results are doubtful; see the notes after them.", "structure": {"cell": {"a": 4.178, "c": 8.232}, "sites": [["Ni", "4f", "1/3", "2/3", 0.5966], ["Hf", "2c", "1/3", "2/3", 0.25], ["Sb", "2a", 0, 0, 0]], "relaxed_in": "r²SCAN", "starting_structure": "a calculated one from the Materials Project"}, "values": {"formation_energy_with_its_atom_put_in_its_element_eV": 2.05, "the_same_with_no_atom_moved_eV": 3.33, "element_as": "rhombohedral Sb (space group R-3m)", "change_of_net_moment_muB": null}, "ground_state": {"method": "r²SCAN", "program": "dft", "energy_above_hull_meV_per_atom": 50, "magnetic_order": "none"}, "notes_on_the_results": {"notes": ["Relaxing moves the nearest atoms: 6 Ni by 0.09 Å inwards on average. One Ni atom moves into the empty site and leaves its own, so the defect is an antisite, 4.1 Å from a vacancy of Ni. The distances that shorten by 0.4 Å or more, to under 3.6 Å, are 2 Ni–Ni from 4.88 to 2.45 Å, 1 Ni–Ni from 6.34 to 2.47 Å, 2 Ni–Ni from 4.77 to 2.47 Å, 1 Hf–Ni from 4.99 to 3.02 Å, 1 Hf–Ni from 5.38 to 3.10 Å and 2 Hf–Ni from 6.81 to 3.10 Å.", "A learned potential (PET-OMat) gave DFT its first guess, and found no other low minimum by pushing the atoms around this vacancy. The potential also relaxed nearby atoms of other elements into the empty site. Only its lowest result was a further starting structure for DFT, with one Ni moved in from 4.1 Å away, though the nearest Ni lies at 2.5 Å. That led to the lowest form. A form with the site still empty could persist behind a barrier, which wasn't calculated. Such a search can miss a still lower form. Also relaxed: the same site from its first guess, 0.91 eV higher (its largest move is Ni's 0.17 Å).", "It came out with a moment of 1.0 μB, which isn't settled, since r²SCAN gives false moments to some non-magnetic metals.", "The remaining notes are on the crystal's structure and ground state.", "Learned potentials relaxed some other structures of this formula and put them higher, and DFT didn't calculate them, so one may still be lower."]}, "run_times": {"this_property": ["The learned potential PET-OMat, relaxations of a supercell with a vacancy (63 atoms, 1 defect position): 34 s on 16 vCPUs (AMD EPYC).", "r²SCAN relaxation in a fixed cell (63 atoms, 16 k-points, 4 steps): 48 s on 16 vCPUs (Intel Xeon).", "r²SCAN single point, 4 runs (63 atoms): from 40 s (16 k-points) to 3.0 min (144 k-points) on 16 vCPUs (Intel Xeon), summing to 7.8 min.", "r²SCAN single point, 2 runs (8 atoms): 8 s (128 k-points) and 28 s (1,152 k-points) on 4 vCPUs (Intel Xeon 6975P-C).", "r²SCAN relaxation in a fixed cell, 3 runs (16 k-points, 4 steps): from 3.2 min (63 atoms) to 8.5 min (63 atoms, spin-polarised) on 16 vCPUs (Intel Xeon), summing to 17 min.", "r²SCAN single point, 4 runs (63 atoms, 16 k-points, spin-polarised): 3.6 to 4.3 min each on 16 vCPUs (Intel Xeon), summing to 16 min.", "r²SCAN single point (63 atoms, 144 k-points, spin-polarised): 44 min on 32 vCPUs (Intel Xeon).", "Together these used 35 vCPU-hours.", "Its runs, timed or not, include those on the perfect crystal, but not any shared ones behind its element's energy.", "Besides those, the learned potential PET-OMat, relaxations with an atom of another element moved into the empty site: 5 min on 16 vCPUs (Intel Xeon), for 64 vacancies at once."]}}